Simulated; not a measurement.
{"formula": "PbGa2NpCl8", "space_group": "P2/m", "property": "electric field gradients and quadrupole couplings", "method": {"name": "r²SCAN+rVV10", "program": "dft", "known_error": "In our tests on 74 crystals, none a known magnet or with a U, 83 quadrupole couplings lay typically 10% from the measured ones, but small ones can be far off, and in four salts with nearly degenerate d orbitals Fe's Mössbauer splittings were mostly 1.6 to 3 times too large."}, "notes": ["The gradients are for atoms at rest. Vzz is the tensor's principal value of largest size. A coupling is the size of eQVzz/h, for the isotope's tabulated quadrupole moment Q (Stone, IAEA, INDC(NDS)-0833, 2021). A site's number counts its element's sites in the structure's order.", "Spin–orbit coupling is left out, which can move the gradients at and beside Pb and Np. In our tests it moved some heavy elements' by next to nothing, and Bi's in Bi₂Se₃ by over half.", "We haven't compared a gradient at Pb with measurement, so the known error doesn't cover it.", "The gradients are those of the magnetic state, whose order, uneven filling of the orbitals or slight distortion can give a site a gradient or an asymmetry that the structure's symmetry forbids. Where it makes a site's atoms differ, the largest is given. An NQR line leaves out the hyperfine field of that order, which would split it.", "The remaining notes are on the crystal's structure and ground state.", "A partly filled 5f shell has several states in r²SCAN, and a calculation can end in one that is up to 0.1 eV per atom above the lowest, with another gap and another ranking of the magnetic orders.", "The ground state's moments on neptunium are the spins alone, without the orbital moments that spin–orbit coupling brings. The real moments on neptunium, and their order, may be quite different, or they may vanish.", "r²SCAN puts the filled 5f levels of neptunium too high and the empty ones too low, so the real gap may be much wider than r²SCAN's, as it was by 1.5 to 2 eV in our tests of three dioxides.", "With spin–orbit coupling a gap in r²SCAN+rVV10 is usually too narrow, so it needn't be nearer the real one than the gap without.", "r²SCAN+rVV10 can choose the wrong magnetic order, or give one to a crystal that really has none."], "caution": "Some of these results are doubtful; see the notes after them.", "structure": {"cell": {"a": 6.805, "b": 8.487, "c": 6.37, "beta": 93.83}, "sites": [["Pb", "1a", 0, 0, 0], ["Ga", "2l", 0.5, 0.2371, 0.5], ["Np", "1b", 0, 0.5, 0], ["Cl", "2m", 0.2495, 0, 0.378], ["Cl", "2n", 0.2044, 0.5, 0.3504], ["Cl", "4o", 0.2304, 0.2712, 0.8736]], "relaxed_in": "r²SCAN+rVV10", "starting_structure": "a calculated one from the Alexandria database"}, "values": {"sites": {"Pb": {"Vzz_1e21_V_per_m2": 14.3, "asymmetry": 0.99}, "Ga": {"Vzz_1e21_V_per_m2": 4.07, "asymmetry": 0.47, "isotope": "69Ga", "quadrupole_coupling_size_MHz": 16.8, "highest_NQR_line_MHz": 8.72}, "Np": {"Vzz_1e21_V_per_m2": null}, "Cl1": {"Vzz_1e21_V_per_m2": 5.78, "asymmetry": 0.9, "Vzz_axis": "at 51° to its shortest bond (to Ga)", "isotope": "35Cl", "quadrupole_coupling_size_MHz": 11.4, "highest_NQR_line_MHz": 6.42}, "Cl2": {"Vzz_1e21_V_per_m2": 5.15, "asymmetry": 0.54, "Vzz_axis": "towards a neighbouring Np", "isotope": "35Cl", "quadrupole_coupling_size_MHz": 10.2, "highest_NQR_line_MHz": 5.32}, "Cl3": {"Vzz_1e21_V_per_m2": -6.52, "asymmetry": 0.21, "Vzz_axis": "at 86° to its shortest bond (to Np)", "isotope": "35Cl", "quadrupole_coupling_size_MHz": 12.9, "highest_NQR_line_MHz": 6.49}}}, "ground_state": {"method": "r²SCAN+rVV10", "program": "dft", "energy_above_hull_meV_per_atom": 188, "magnetic_order": "antiferromagnetic", "kind_of_order_is_decided_in_this_method": false}, "notes_on_the_results": {"notes": ["In 10²¹ V/m², Vzz comes out as +17.3 (asymmetry 0.95) at Np. That isn't given as a value, since the f shell may be partly filled, and this calculation can't be relied on for which of its orbitals are filled.", "By Löwdin's projections, Cl1's p orbital along the axis of Vzz holds 1.73 electrons, and the two across it 1.85 each on average; Cl2's p orbital along the axis of Vzz holds 1.68 electrons, and the two across it 1.81 each on average; Cl3's p orbital along the axis of Vzz holds 1.87 electrons, and the two across it 1.74 each on average. These counts move charge from anions to cations, so they compare only between sites with like neighbours, and to about 0.03 electron. In our tests an imbalance of under 0.2 electron followed the gradient poorly.", "Where the asymmetry is near 1, Vzz's sign and axis say little.", "The remaining notes are on the crystal's structure and ground state.", "The crystal's relaxation moved far from the starting structure.", "The magnetic order is undecided, since the lowest states are too close to rank with confidence.", "The gap depends on the order: in r²SCAN+rVV10 and on the same k-points, another state, with a net moment of 3.0 μB per formula unit, has a gap that is 0.09 eV narrower."]}, "run_times": {"this_property": ["r²SCAN+rVV10 single point with electric field gradients (24 atoms, 60 k-points, spin-polarised): 2.8 min on 16 vCPUs (Intel Xeon).", "r²SCAN+rVV10 single point (24 atoms, 60 k-points, spin-polarised): 4.6 min on 16 vCPUs (Intel Xeon).", "Together these used 2.0 vCPU-hours."]}}